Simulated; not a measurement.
{"formula": "Li3Ni2Fe2O8", "space_group": "P-1", "property": "relaxed structure and formation energy", "method": {"name": "r²SCAN+U (U = 2.4 eV on Ni and 2.5 eV on Fe)", "program": "dft", "known_error": "On oxides and halides with a U in our tests, it missed measured formation enthalpies by 0.03 eV per atom and volumes by 1% on average. Its competing phases and elements may have used any of our builds. Put on one zero, their energies agreed within 0.13 meV per atom in nine of ten, but about one magnetic run in fifty ended in another state."}, "notes": ["A learned potential took the relaxation's first steps, and DFT finished it. No distortion of lower symmetry was looked for, except any that an order of spins or orbitals brings, so the crystal may be unstable against one.", "The hull is built from a list of measured and predicted phases of these elements, in the same method. Most of those were relaxed by a learned potential and then loosely by DFT, which in a few left the potential's cell as it was.", "The energies of the metals with a U, and of O₂, F₂ and Cl₂, each have a shift that is fitted to measured formation enthalpies.", "A label such as Li1 counts that element's sites, in the structure's order.", "The formation energy is relative to bcc Li, Ni's fitted energy, Fe's fitted energy and O₂'s fitted energy.", "The relaxed crystal is itself among the listed phases, one from the Materials Project.", "In our tests on oxides, the gap in r²SCAN with a U missed measured ones by 0.5 eV on average, and was about as often too wide as too narrow.", "r²SCAN+U can choose the wrong magnetic order, or give one to a crystal that really has none."], "caution": "Some of these results are doubtful; see the notes after them.", "values": {"formation_energy_eV_per_atom": -1.56, "energy_above_hull_meV_per_atom": 62, "band_gap_eV": 0.1, "gap_is_direct": false, "least_direct_gap_eV": 0.47, "density_g_per_cm3": 4.49, "volume_Å3_per_atom": 9.31, "magnetic_order": "ferrimagnetic", "kind_of_order_is_decided_in_this_method": true, "net_moment_μB_per_formula_unit": 5.0, "dimensions_of_bonding": 3, "is_polar": false, "nearest_neighbours_Å": {"Fe–O": 1.85, "Ni–O": 1.9, "Li–O": 2.04}, "neighbours": {"Li1": "6 O (2 at 2.04, 2 at 2.19 and 2 at 2.21 Å) [LiO₆ octahedron, angles 79 to 101°]", "Li2": "6 O (2 at 2.06, 2 at 2.07 and 2 at 2.11 Å) [LiO₆ octahedron, angles 79 to 101°]", "Li3": "6 O (2 at 2.06, 2 at 2.09 and 2 at 2.19 Å) [LiO₆ octahedron, angles 79 to 101°]", "Ni1": "6 O (2 at 2.03, 2 at 2.07 and 2 at 2.08 Å) [NiO₆ octahedron, angles 78 to 102°]", "Ni2": "6 O (4 at 1.90 and 2 at 2.16 Å) [NiO₆ octahedron, uneven bonds, angles 79 to 101°]", "Fe1": "6 O (2 at 2.00, 2 at 2.03 and 2 at 2.04 Å) [FeO₆ octahedron, angles 79 to 101°]", "Fe2": "6 O (4 at 1.85 and 2 at 1.89 Å) [FeO₆ octahedron]", "O1": "2 Ni at 1.90 and 2.03 Å, 1 Fe at 2.00 Å and 3 Li (1 at 2.06, 1 at 2.19 and 1 at 2.21 Å)", "O2 and O3": "2 Fe at 1.85 to 2.04 Å, 2 Li at 2.04 to 2.11 Å and 1 Ni at 2.08 to 2.16 Å", "O4": "1 Fe at 1.89 Å, 2 Ni at 1.90 and 2.07 Å and 2 Li at 2.07 and 2.19 Å"}, "shortest_distances_of_other_pairs_Å": {"Li–Li": 2.89, "Li–Fe": 2.89, "Ni–Ni": 2.89, "Li–Ni": 2.9, "Fe–Fe": 2.9, "Ni–Fe": 2.9}, "lowest_mixture_of_other_formulas": [{"formula": "Li2NiO3", "space_group": "C2/m", "share_of_atoms": 0.567, "formation_energy_eV_per_atom": -1.604, "structure_is_from": "the Materials Project"}, {"formula": "NiFe2O4", "space_group": "Imma", "share_of_atoms": 0.272, "formation_energy_eV_per_atom": -1.598, "structure_is_from": "the Materials Project"}, {"formula": "LiFe5O8", "space_group": "P4_332", "share_of_atoms": 0.156, "formation_energy_eV_per_atom": -1.789, "structure_is_from": "the Materials Project"}, {"formula": "O2", "share_of_atoms": 0.006}], "energy_above_that_mixture_meV_per_atom": 62}, "structure": {"cell": {"a": 5.793, "b": 5.775, "c": 5.799, "alpha": 118.91, "beta": 119.58, "gamma": 90.53}, "sites": [["Li", "1a", 0, 0, 0], ["Li", "1c", 0, 0.5, 0], ["Li", "1f", 0.5, 0, 0.5], ["Ni", "1d", 0.5, 0, 0], ["Ni", "1e", 0.5, 0.5, 0], ["Fe", "1g", 0, 0.5, 0.5], ["Fe", "1h", 0.5, 0.5, 0.5], ["O", "2i", 0.2595, 0.7227, 0.9777], ["O", "2i", 0.262, 0.2692, 0.4847], ["O", "2i", 0.2745, 0.7255, 0.5044], ["O", "2i", 0.2923, 0.2912, 0.0492]], "relaxed_in": "r²SCAN+U (U = 2.4 eV on Ni and 2.5 eV on Fe)", "before_relaxation": {"source": "a calculated one from the Materials Project", "space_group": "P-1", "cell": {"a": 5.843, "b": 5.867, "c": 5.907, "alpha": 119.29, "beta": 119.57, "gamma": 90.07}, "sites": [["Li", "1a", 0, 0, 0], ["Li", "1c", 0, 0.5, 0], ["Li", "1f", 0.5, 0, 0.5], ["Ni", "1d", 0.5, 0, 0], ["Ni", "1e", 0.5, 0.5, 0], ["Fe", "1g", 0, 0.5, 0.5], ["Fe", "1h", 0.5, 0.5, 0.5], ["O", "2i", 0.2593, 0.7234, 0.9783], ["O", "2i", 0.2631, 0.2692, 0.4886], ["O", "2i", 0.2714, 0.7283, 0.5061], ["O", "2i", 0.2894, 0.2868, 0.0482]]}}, "notes_on_the_results": {"notes": ["Through their 6 O, Li1 and Li2 each share edges with 4 Li, 2 Ni and 4 Fe, and corners with 6 Ni. Through its 6 O, Li3 shares edges with 4 Li, 4 Ni and 2 Fe, and corners with 6 Fe. Through its 6 O, each Ni shares edges with 4 Li, 2 Ni and 4 Fe, and corners with 6 Li. Through its 6 O, Fe1 shares edges with 4 Li, 4 Ni and 2 Fe, and corners with 6 Li. Through its 6 O, Fe2 shares edges with 6 Li, 4 Ni and 2 Fe.", "No other structure of this formula was found to lie lower.", "Occupations of the d shells' natural orbitals, out of 1 for each spin, with U = 2.5 eV on Fe and 2.4 eV on Ni: Ni1, majority 1.00 × 4, 0.98 and minority 0.99 × 2, 0.98, 0.18, 0.15; Ni2, majority 1.00 × 3, 0.99, 0.62 and minority 1.00 × 2, 0.99, 0.36, 0.22; Fe1, majority 1.00 × 3, 0.99, 0.98 and minority 0.29, 0.27, 0.10, 0.08, 0.07; Fe2, majority 1.00 × 2, 0.99, 0.69, 0.68 and minority 0.44, 0.43, 0.24, 0.23, 0.18.", "The electrons with a U may settle in several states, and this is the lowest that a search found in this cell.", "The band gap runs from the top of the valence bands at the zone-boundary point k = (0.5, 0, −0.5) in the majority spin to the bottom of the conduction bands at the zone-boundary point k = (0, 0, 0.5) in the other. The least direct gap within one spin lies at the zone-boundary point k = (0.5, −0.5, 0). Here k is in the reciprocal axes of the conventional cell."]}, "run_times": {"relaxation_and_ground_state": ["The learned potential PET-OMat, first guess at the structure, which DFT may not use (15 atoms): 12 s on 4 vCPUs (AMD EPYC).", "r²SCAN+U single point, 23 runs (15 atoms, spin-polarised): from 13 s (60 k-points, light settings) to 50 s (4×4×4 k-mesh) on 4 vCPUs (Intel Xeon), summing to 12 min.", "r²SCAN+U single point, 41 runs: from 8 s (15 atoms, 6×6×6 k-mesh, spin-polarised, light settings) to 3.6 min (30 atoms, 180 k-points, spin-polarised) on 16 vCPUs, summing to 29 min.", "r²SCAN+U search for the lowest filling of the orbitals, 4 runs (15 atoms, 3×3×3 k-mesh, spin-polarised, light settings): 39 s to 2.8 min each on 4 vCPUs (Intel Xeon), summing to 7.4 min.", "r²SCAN+U relaxation, 6 runs (spin-polarised): from 16 s (15 atoms, 5×5×5 k-mesh, 9 steps) to 2.3 min (15 atoms, 7×7×7 k-mesh, 11 steps) on 16 vCPUs, summing to 6.5 min.", "r²SCAN+U single point with band energies, 3 runs (15 atoms, 360 k-points, spin-polarised): from 20 s (bands at 66 k-points) to 76 s (bands at 458 k-points) on 16 vCPUs, summing to 2.1 min.", "Together these used 11 vCPU-hours."]}}